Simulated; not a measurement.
{"formula": "La2MgNi3P4", "space_group": "P-4m2", "property": "Bader charges", "method": {"name": "r²SCAN, with Bader's analysis of the density", "program": "our DFT code", "known_error": "In our tests on over 100 crystals, our DFT code's and VASP's mean charges of an element differed by 0.01 e in the median, and by about 0.3 e at most, in perchlorates, where our DFT code's match a calculation with all the electrons."}, "notes": ["Sites are numbered by element in the order of the structure's list, and are given only where an element's atoms differ by 0.05 e or more.", "A Bader charge is not an oxidation state: in a salt it's usually smaller, and in an alloy it also counts how the atoms share the space.", "Our own script averages the atoms' charges, and gives any maximum of the density on a bond between two like atoms of a non-metal or metalloid to those atoms.", "Electrons between the atoms, as in an electride, count as an atom's unless the density has a maximum there."], "structure": {"cell": {"a": 4.145, "c": 9.619}, "sites": [["La", "2g", 0, 0.5, 0.266], ["Mg", "1a", 0, 0, 0], ["Ni", "1b", 0.5, 0.5, 0], ["Ni", "2g", 0, 0.5, 0.6009], ["P", "1c", 0.5, 0.5, 0.5], ["P", "1d", 0, 0, 0.5], ["P", "2g", 0, 0.5, 0.853]], "relaxed_in": "r²SCAN", "starting_structure": "a calculated one from the Alexandria database"}, "values": {"mean_charges_e": {"La": 1.57, "Mg": 1.62, "Ni": -0.11, "P": -1.11}, "charges_of_unlike_sites_e": {"Ni1": -0.22, "Ni2": -0.05, "P1": -0.63, "P2": -0.62, "P3": -1.59}, "mean_basin_volumes_Å3": {"La": 20.1, "Mg": 5.5, "Ni": 13.0, "P": 20.2}}, "ground_state": {"method": "r²SCAN", "program": "our DFT code", "energy_above_hull_meV_per_atom": 83, "magnetic_order": "none"}, "run_times": {"this_property": ["Our DFT code, r²SCAN single point with Bader charges (10 atoms, 576 k-points): 40 s on 4 vCPUs (AMD EPYC)."]}}